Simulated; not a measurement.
{"formula": "Cs2NaCuF6", "space_group": "Fm-3m", "property": "orbital make-up of the electronic states", "method": {"name": "r²SCAN, with Löwdin's projections of the states", "program": "our DFT code", "known_error": "In our tests on 61 crystals, our DFT code and VASP agreed within 0.05 eV on a centre and 1 point on a share nine times in ten, but another choice of orbitals often changes a share by 10 to 60% of itself, and typically moves a centre by 0.1 eV, or by 0.3 for an early metal's d and 0.7 for a metal's p."}, "notes": ["Our DFT code projects the states on free atoms' orbitals, made orthogonal by Löwdin's method, and our own script averages over energy, so counts and shares are approximate.", "A shell's centre is the mean energy of the middle 80% of its filled states, over all its element's atoms, and its marks are the means around their 10% and 90% points. Its count includes its share of the bonds, so a formally empty shell has one too.", "What a shell has below the lowest energy that is counted, as in the 2s bands of N, O and F, is left out, so its count can be short.", "Energies are from the valence-band top, and states are counted down to −12 eV, or −17 for Cs 5p. A shell may have gaps between its marks, so its centre is a mean and needn't be a level. Weight in a distant band can pull a mark far out, and the centre too.", "The shares of the highest filled and the lowest empty state are means over any states that are degenerate with them. Those within 0.3 eV can differ, since a flatter band nearby can outweigh that state.", "The rest of the states lies in shells that aren't named, such as most elements' outer s, or in no orbital, as between the atoms. Most metals' empty p shells aren't projected on, so their neighbours' counts and shares take in part of that weight.", "The empty d shell of Cs isn't projected on, so the other atoms' shares take in part of that weight.", "These states are calculated without spin–orbit coupling, which would split Cs 5p.", "The remaining notes are on the crystal's structure and ground state.", "r²SCAN can choose the wrong magnetic order, or give one to a crystal that really has none."], "caution": "The crystal's structure or ground state is in some doubt; see the notes after the results.", "values": {"filled_shells": {"Cs 5p": {"electrons_per_atom": 5.9, "centre_eV": -4.22, "lower_mark_eV": -4.8, "upper_mark_eV": -2.1}, "Cu 3d": {"electrons_per_atom": 8.7, "centre_eV": -2.97, "lower_mark_eV": -5.0, "upper_mark_eV": -0.4}, "F 2p": {"electrons_per_atom": 5.7, "centre_eV": -1.38, "lower_mark_eV": -3.7, "upper_mark_eV": -0.4}}, "shares_within_0.3_eV_of_the_valence_band_top_percent": {"F 2p": 71, "Cu 3d": 26, "the rest": 3}, "shares_within_0.3_eV_of_the_conduction_band_bottom_percent": {"Cu 3d": 57, "F 2p": 40, "the rest": 3}, "shares_of_the_highest_filled_state_percent": {"F 2p": 72, "Cu 3d": 26, "the rest": 2}, "shares_of_the_lowest_empty_state_percent": {"Cu 3d": 58, "F 2p": 36, "the rest": 5}}, "structure": {"cell": {"a": 8.654}, "sites": [["Cs", "8c", 0.25, 0.25, 0.25], ["Na", "4a", 0, 0, 0], ["Cu", "4b", 0.5, 0.5, 0.5], ["F", "24e", 0.2786, 0, 0]], "relaxed_in": "r²SCAN", "starting_structure": "a calculated one from the Alexandria database"}, "ground_state": {"method": "r²SCAN", "program": "our DFT code", "energy_above_hull_meV_per_atom": 0, "magnetic_order": "antiferromagnetic"}, "notes_on_the_results": {"notes": ["The highest energy at which Cs 5p holds most of the states is −3.78 eV, and the next band begins 0.05 eV above that.", "The remaining notes are on the crystal's structure and ground state.", "Without a U, the gap in r²SCAN of a compound with moments on an open d shell can be several times too narrow."]}, "run_times": {"this_property": ["Our DFT code, r²SCAN single point with density of states (20 atoms, 48 k-points, 567-point k-mesh for the density of states, spin-polarised): 53 s on 16 vCPUs (Intel Xeon)."]}}